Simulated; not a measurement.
{"formula": "YSc", "space_group": "Pnma", "property": "relaxed structure and formation energy", "method": {"name": "r²SCAN", "program": "dft", "known_error": "On alloys and other crystals with few anions or none in our tests, it missed measured formation enthalpies by 0.05 eV per atom and volumes by 1.5% on average. Its competing phases and elements may have used any of our builds. Put on one zero, their energies agreed within 0.13 meV per atom in nine of ten, but about one magnetic run in fifty ended in another state."}, "notes": ["A learned potential took the relaxation's first steps, and DFT finished it. No distortion of lower symmetry was looked for, except any that an order of spins or orbitals brings, so the crystal may be unstable against one.", "The hull is built from a list of measured and predicted phases of these elements, in the same method. Most of those were relaxed by a learned potential and then loosely by DFT, which in a few left the potential's cell as it was.", "In our tests the cohesive energies of 22 transition metals missed by 0.4 eV per atom on average, and a compound carries its elements' errors in proportion.", "The states at the Fermi level are averaged over about 0.1 eV.", "The formation energy is relative to hcp Y (ferromagnetic in r²SCAN, unlike the real metal; the moments lower that metal by about 40 meV per Y atom) and hcp Sc (ferromagnetic in r²SCAN, unlike the real metal; the moments lower that metal by about 40 meV per Sc atom).", "r²SCAN can give a metal moments that are too large, or that the real one lacks, and can choose the wrong order."], "values": {"formation_energy_eV_per_atom": 0.034, "energy_above_hull_meV_per_atom": 34, "cohesive_energy_eV_per_atom": 4.04, "band_gap_eV": 0.0, "states_at_fermi_level_per_eV_per_atom": 0.87, "unenhanced_sommerfeld_coefficient_mJ_per_K2_per_mol_of_atoms": 2.05, "density_g_per_cm3": 3.8, "volume_Å3_per_atom": 29.23, "magnetic_order": "ferromagnetic", "kind_of_order_is_decided_in_this_method": true, "net_moment_μB_per_formula_unit": 1.36, "dimensions_of_bonding": 3, "is_polar": false, "nearest_neighbours_Å": {"Y–Sc": 3.39}, "neighbours": {"Y": "8 Sc at 3.39 to 3.57 Å and 4 Y (2 at 3.47 and 2 at 3.49 Å) [anticuboctahedron]", "Sc": "8 Y at 3.39 to 3.57 Å and 4 Sc (2 at 3.40 and 2 at 3.49 Å) [anticuboctahedron]"}, "lowest_mixture_of_other_formulas": [{"formula": "Sc", "share_of_atoms": 0.5}, {"formula": "Y", "share_of_atoms": 0.5}], "energy_above_that_mixture_meV_per_atom": 34}, "structure": {"cell": {"a": 6.032, "b": 5.594, "c": 6.929}, "sites": [["Y", "4c", 0.0927, 0.25, 0.1267], ["Sc", "4c", 0.075, 0.25, 0.6232]], "relaxed_in": "r²SCAN", "before_relaxation": {"source": "a calculated one from the Alexandria database", "space_group": "Pnma", "cell": {"a": 6.035, "b": 5.404, "c": 6.979}, "sites": [["Y", "4c", 0.0909, 0.25, 0.1267], ["Sc", "4c", 0.0771, 0.25, 0.6237]]}}, "notes_on_the_results": {"notes": ["Another structure of this formula, one from Alexandria in space group Pmma, lies 3 meV per atom below the crystal, which counts as a tie, and has nearly the same volume."]}, "run_times": {"relaxation_and_ground_state": ["The learned potential PET-MAD, first guess at the structure, which DFT may not use (8 atoms): 10 s on 4 vCPUs (AMD EPYC).", "r²SCAN single point, 9 runs (8 atoms): from 14 s (48 k-points, spin-polarised) to 96 s (200 k-points, spin-polarised, light settings) on 4 vCPUs (Intel Xeon), summing to 6.8 min.", "r²SCAN single point, 13 runs (spin-polarised): from 15 s (8 atoms, 360 k-points) to 53 s (16 atoms, 180 k-points) on 16 vCPUs (Intel Xeon), summing to 8.1 min.", "r²SCAN relaxation, 2 runs (spin-polarised, 5 steps): 36 s (8 atoms, 160 k-points) and 2.3 min (16 atoms, 180 k-points) on 16 vCPUs (Intel Xeon).", "r²SCAN single point, 2 runs (8 atoms, 200 k-points, spin-polarised, light settings): 1.9 to 5.0 min each on 4 vCPUs (Intel Xeon).", "r²SCAN single point with band energies (8 atoms, 360 k-points, bands at 190 k-points, spin-polarised): 45 s on 16 vCPUs (Intel Xeon).", "Together these used 4.0 vCPU-hours."]}}